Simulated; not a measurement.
{"subject": "a clean grain boundary", "material": "Cu (fcc)", "boundary": "Σ65 (810)[001] symmetric tilt boundary", "method": "Plane-wave PAW DFT in our DFT code, at 0 K, without vibrations or spin–orbit coupling. The cell is a periodic bicrystal of 102 atoms, with two equivalent boundaries about 11 Å apart. r²SCAN relaxed its atoms (to 0.01 eV/Å, from a shaken start in place of the program's test for saddles) and its third vector, with the other two held at r²SCAN's bulk lattice. The boundary's energy is the bicrystal's excess over the perfect crystal, on the same k-points in the plane. The work of separation is the energy to part one boundary into two faces in the same repeat, so it has no plastic work and no larger reconstruction. The faces are as the cut leaves them, and may keep part of the boundary. r²SCAN relaxed the faces on a coarser mesh, and their energy is on the bicrystal's. The values in PBEsol and RPBE are single points on r²SCAN's structures, scaled evenly to each method's own bulk volume. The bicrystal's mesh has 72 k-points, a Gaussian smearing of 0.15 eV is extrapolated to none, and the smooth cutoff's middle is 450 eV in r²SCAN, 450 eV in PBEsol and 450 eV in RPBE. The search for lower electronic states was on for these energies.", "search": "Potentials only proposed the structures. 5,606 trials, many with annealing, varied the grains' slide and the boundary's number of atoms, in repeats of up to 2 coincidence cells. Most ran on the learned potential NEP89, and the learned potential PET-MAD ranked the best. The first two searches, which were independent, ended on the same energy. r²SCAN relaxed 6 candidates, and this is the lowest that ended soundly, or the simplest within 0.003 J/m² plus 0.7% of it. The cut is the weakest that the potential found among 107 flat and wavy ones.", "lab_check": "This sort missed its lab check, of clean boundaries in metals. The median of three of our higher-energy boundaries stood for a polycrystal. The energies were measured hot, and ours are at 0 K. Works of separation are unchecked.", "our_tests": "These are of samples from all our crystals. Of 62 boundaries searched again, about three times as long and from other seeds, 4 fell by 3 to 5% in energy and no other by over 1%. In 30, grains 1.7 times as thick changed the energy by 1.3% on average (at most 6.5%), and the excess volume by 0.03 Å (10% of its mean). Relaxing 13 again, with no symmetry and the program's own tolerances and test for saddles, left 12 within 0.5%, while one grain of the other transformed. On six, VASP's r²SCAN was within 3% of our DFT code's in the work of separation, and in the energy within 4%, or 0.003 J/m² for a twin of 0.02.", "doubts": ["Some of these results are doubtful; see the notes after them."], "geometry": {"relation": "The upper grain is the lower one turned by 180° about the boundary's normal.", "disorientation_deg": 14.2, "lower_grain's_directions": {"x": "[001]", "y": "[1-80]"}, "r²SCAN_lattice_constants_A": [3.576, 3.576, 3.576], "in_series": ["symmetric tilt about [001], at 14.2° (the tilt angle, which is 0° on (100))"]}, "boundary_energy_J_m2": {"r²SCAN": 0.783, "PBEsol": 0.82, "RPBE": 0.647}, "work_of_separation_J_m2": {"r²SCAN": 2.89, "PBEsol": 3.03, "RPBE": 2.01}, "agreement": "The methods agree on the sign of the boundary's energy, and span 22% of r²SCAN's value. The methods agree on the sign of the work of separation, and span 35% of r²SCAN's value.", "r²SCAN_form": {"about": "A bond joins atoms within 3.05 Å. An atom is disturbed if its nearest shells, of twelve or more atoms, lie, as a root mean square, over a tenth of the shortest bond from their places in either grain. A hole's radius is the distance from its middle to the nearest nucleus. Counts are for one boundary.", "excess_volume_A3_per_A2": 0.14, "repeat_in_coincidence_cells": 1, "repeat's_area_A2": 51.5, "the_boundary's_plane_is": "a mirror", "disturbed_atoms_per_nm2": 29.1, "net_bonds_missing_per_nm2": 7.8, "bonds_cut_in_separation_per_nm2": 60.1, "shortest_distances_A": {"bicrystal": {"Cu–Cu": 2.32}, "bulk": {"Cu–Cu": 2.53}}, "roomiest_hole's_radius_A": {"bicrystal": 2.05, "bulk": 1.79}}, "r²SCAN_sites": {"about": "The 12 most disturbed of the boundary's unlike sites, and then the bulk's.", "columns": ["element", "height_over_the_boundary_A", "in_each_repeat", "bonds", "shortest_bond_A", "mean_bond_A", "voronoi_volume_A3", "bader_charge_e"], "rows": [["Cu", 1.16, 2, 10, 2.32, 2.49, 12.0, -0.05], ["Cu", 0.0, 1, 12, 2.57, 2.76, 14.8, 0.12], ["Cu", 0.0, 1, 10, 2.36, 2.4, 10.5, -0.07], ["Cu", 1.52, 2, 12, 2.36, 2.54, 11.5, 0.02], ["Cu", 0.0, 1, 12, 2.57, 2.62, 12.8, 0.01], ["Cu", 2.26, 2, 12, 2.34, 2.6, 12.2, -0.01], ["Cu", 2.77, 2, 11, 2.42, 2.51, 11.6, -0.01], ["Cu", 0.0, 1, 12, 2.46, 2.49, 10.9, 0.0], ["Cu", 0.0, 1, 12, 2.51, 2.56, 11.8, 0.0], ["Cu", 0.0, 1, 12, 2.51, 2.53, 11.5, 0.0], ["Cu", 0.0, 1, 12, 2.49, 2.51, 11.2, 0.0], ["Cu", 1.92, 2, 12, 2.42, 2.58, 12.1, 0.0], ["Cu", "bulk", null, 12, 2.53, 2.53, 11.4, 0.0]]}, "r²SCAN_other_forms": [{"repeat_in_coincidence_cells": 2, "boundary_energy_J_m2": 0.791, "excess_volume_A3_per_A2": 0.11}, {"repeat_in_coincidence_cells": 2, "boundary_energy_J_m2": 0.822, "excess_volume_A3_per_A2": 0.07}], "r²SCAN_structure": {"about": "The relaxed bicrystal, in Cartesian Å. One boundary lies at z = 11.45, and the other at about 0.", "cell": [[3.576, 0.0, 0.0], [-1.788, 14.414, 0.0], [0.0, 0.0, 22.892]], "atoms": ["Cu 1.79 0.12 0.00", "Cu 1.79 12.81 0.00", "Cu 0.00 11.07 0.00", "Cu 1.79 9.30 0.00", "Cu 0.00 7.50 0.00", "Cu 1.79 5.65 0.00", "Cu 0.00 3.79 0.00", "Cu 1.79 2.20 1.16", "Cu 0.00 0.40 1.52", "Cu 0.00 12.90 1.74", "Cu 1.79 11.12 1.78", "Cu 0.00 9.35 1.80", "Cu 1.79 7.58 1.83", "Cu 0.00 5.87 1.92", "Cu 1.79 4.27 2.26", "Cu 0.00 2.51 2.77", "Cu 1.79 0.60 3.13", "Cu 1.79 13.12 3.39", "Cu 0.00 11.27 3.54", "Cu 1.79 9.49 3.63", "Cu 0.00 7.79 3.72", "Cu 1.79 6.15 3.90", "Cu 0.00 4.50 4.14", "Cu 1.79 2.73 4.45", "Cu 0.00 0.84 4.76", "Cu 0.00 13.34 5.04", "Cu 1.79 11.47 5.28", "Cu 0.00 9.70 5.46", "Cu 1.79 8.02 5.63", "Cu 0.00 6.39 5.81", "Cu 1.79 4.72 5.98", "Cu 0.00 2.94 6.17", "Cu 1.79 1.07 6.41", "Cu 1.79 13.57 6.68", "Cu 0.00 11.69 7.00", "Cu 1.79 9.91 7.30", "Cu 0.00 8.26 7.55", "Cu 1.79 6.62 7.72", "Cu 0.00 4.92 7.82", "Cu 1.79 3.15 7.90", "Cu 0.00 1.29 8.06", "Cu 0.00 13.81 8.31", "Cu 1.79 11.91 8.68", "Cu 0.00 10.14 9.18", "Cu 1.79 8.54 9.53", "Cu 0.00 6.83 9.61", "Cu 1.79 5.07 9.64", "Cu 0.00 3.30 9.66", "Cu 1.79 1.51 9.71", "Cu 1.79 14.02 9.92", "Cu 0.00 12.21 10.28", "Cu 1.79 10.62 11.45", "Cu 0.00 14.29 11.45", "Cu 0.00 1.60 11.45", "Cu 1.79 3.35 11.45", "Cu 0.00 5.12 11.45", "Cu 1.79 6.92 11.45", "Cu 0.00 8.77 11.45", "Cu 0.00 12.21 12.61", "Cu 1.79 14.02 12.97", "Cu 1.79 1.51 13.18", "Cu 0.00 3.30 13.23", "Cu 1.79 5.07 13.25", "Cu 0.00 6.83 13.28", "Cu 1.79 8.54 13.36", "Cu 0.00 10.14 13.71", "Cu 1.79 11.91 14.21", "Cu 0.00 13.81 14.58", "Cu 0.00 1.29 14.83", "Cu 1.79 3.15 14.99", "Cu 0.00 4.92 15.08", "Cu 1.79 6.62 15.17", "Cu 0.00 8.26 15.34", "Cu 1.79 9.91 15.59", "Cu 0.00 11.69 15.89", "Cu 1.79 13.57 16.21", "Cu 1.79 1.07 16.49", "Cu 0.00 2.94 16.72", "Cu 1.79 4.72 16.91", "Cu 0.00 6.39 17.08", "Cu 1.79 8.02 17.26", "Cu 0.00 9.70 17.43", "Cu 1.79 11.47 17.62", "Cu 0.00 13.34 17.85", "Cu 0.00 0.84 18.13", "Cu 1.79 2.73 18.45", "Cu 0.00 4.50 18.75", "Cu 1.79 6.15 19.00", "Cu 0.00 7.79 19.17", "Cu 1.79 9.49 19.26", "Cu 0.00 11.27 19.35", "Cu 1.79 13.12 19.50", "Cu 1.79 0.60 19.76", "Cu 0.00 2.51 20.13", "Cu 1.79 4.27 20.63", "Cu 0.00 5.87 20.98", "Cu 1.79 7.58 21.06", "Cu 0.00 9.35 21.09", "Cu 1.79 11.12 21.11", "Cu 0.00 12.90 21.15", "Cu 0.00 0.40 21.37", "Cu 1.79 2.20 21.73"]}, "notes_on_the_results": {"doubts": ["Few or none of the search's random starts led straight to this form, so a lower one may well exist.", "These k-points put a normal stress of 0.5 GPa on the perfect crystal, so the excess volume may be a few hundredths of an Å off.", "The grains are distorted even in their middles (an atom's neighbours lie up to 0.15 Å from their places), so the two boundaries interact. ", "Its other forms may differ from it only in their grains' thickness."]}, "run_times": ["search for the boundary's low forms, on the learned potential NEP89 (in LAMMPS) and the learned potential PET-MAD, 4 runs: 1,209 to 1,536 s each on 16 vCPUs (AMD EPYC).", "r²SCAN relaxation of the bulk, in our DFT code (1 atoms): 13 s on 16 vCPUs (AMD EPYC).", "r²SCAN relaxation of one form of the boundary, with single points of it and of the perfect crystal, in our DFT code, 3 runs (102 to 108 atoms): 281 to 305 s each on 16 vCPUs (AMD EPYC).", "r²SCAN relaxation of one form of the boundary, with single points of it and of the perfect crystal, in our DFT code, 3 runs (206 to 208 atoms): 392 to 1,077 s each on 32 vCPUs (AMD EPYC).", "r²SCAN single points of the bicrystal and the perfect crystal, in our DFT code, 3 runs (102 to 208 atoms): 1,016 to 3,159 s each on 32 vCPUs (AMD EPYC).", "search for the weakest cut, on the learned potential PET-MAD (102 atoms): 107 s on 16 vCPUs (AMD EPYC).", "r²SCAN relaxation and single point of the cleaved cell, in our DFT code (102 atoms): 1,090 s on 32 vCPUs (AMD EPYC).", "PBEsol relaxation of the bulk, in our DFT code (1 atoms): 12 s on 16 vCPUs (AMD EPYC).", "PBEsol single points of the bicrystal and the perfect crystal, in our DFT code (102 atoms): 817 s on 16 vCPUs (AMD EPYC).", "PBEsol single point of the cleaved cell, in our DFT code (102 atoms): 522 s on 32 vCPUs (Intel Xeon).", "RPBE relaxation of the bulk, in our DFT code (1 atoms): 13 s on 16 vCPUs (AMD EPYC).", "RPBE single points of the bicrystal and the perfect crystal, in our DFT code (102 atoms): 780 s on 16 vCPUs (AMD EPYC).", "RPBE single point of the cleaved cell, in our DFT code (102 atoms): 507 s on 32 vCPUs (AMD EPYC)."]}